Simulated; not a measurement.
{"formula": "C5H6S4", "space_group": "C2/c", "property": "relaxed structure and formation energy", "method": {"name": "r²SCAN+rVV10", "program": "dft", "known_error": "On molecular and organic crystals with hydrogen in our tests, none with a Hubbard U, it put 14 formation energies 0.1 eV per atom below their measured enthalpies, and made volumes 5% too small, on average. Its competing phases and elements may have used any of our builds. Put on one zero, their energies agreed within 0.13 meV per atom in nine of ten, but about one magnetic run in fifty ended in another state."}, "notes": ["The hull is built from a list of measured and predicted phases of these elements, in the same method. Most of those were relaxed by a learned potential and then loosely by DFT, which in a few left the potential's cell as it was.", "The formation energy leaves out zero-point energy, which matters with so much hydrogen.", "The cohesive energy is relative to free atoms, and not to free molecules.", "An organic compound can lie far above the hull and still keep, since its bonds change only over high barriers.", "The groups are judged by their atoms' distances, and leave out bonds to metals.", "A label such as C1 counts that element's sites, in the structure's order.", "The formation energy is relative to graphite, H₂ molecules and orthorhombic S₈.", "Our list of phases has no other structure of this formula, so none was compared.", "In a crystal of molecules, the gap in r²SCAN+rVV10 was typically 35 to 45% narrower than by G₀W₀ in our tests."], "structure": {"cell": {"a": 15.501, "b": 7.52, "c": 13.342, "beta": 96.29}, "sites": [["C", "8f", 0.0016, 0.2322, 0.4477], ["C", "8f", 0.0703, 0.1997, 0.1366], ["C", "8f", 0.1524, 0.4037, 0.5151], ["C", "8f", 0.2222, 0.0204, 0.8864], ["C", "8f", 0.2263, 0.4926, 0.0207], ["H", "8f", 0.0242, 0.2936, 0.9877], ["H", "8f", 0.0487, 0.12, 0.1974], ["H", "8f", 0.0345, 0.1079, 0.4709], ["H", "8f", 0.0981, 0.3237, 0.168], ["H", "8f", 0.1218, 0.1259, 0.1053], ["H", "8f", 0.2569, 0.0802, 0.0445], ["S", "8f", 0.0831, 0.3803, 0.406], ["S", "8f", 0.1305, 0.1369, 0.8567], ["S", "8f", 0.1304, 0.2958, 0.6245], ["S", "8f", 0.2381, 0.3988, 0.7096]], "relaxed_in": "r²SCAN+rVV10", "before_relaxation": {"source": "a measured one from the Crystallography Open Database", "space_group": "C2/c", "cell": {"a": 14.566, "b": 7.886, "c": 14.395, "beta": 96.84}, "sites": [["C", "8f", 0.011, 0.2197, 0.4509], ["C", "8f", 0.0587, 0.1829, 0.1326], ["C", "8f", 0.1614, 0.4102, 0.525], ["C", "8f", 0.2165, 0.0475, 0.8779], ["C", "8f", 0.235, 0.4809, 0.0329], ["H", "8f", 0.0202, 0.2656, 0.9988], ["H", "8f", 0.0278, 0.1364, 0.1821], ["H", "8f", 0.0417, 0.1155, 0.4728], ["H", "8f", 0.0895, 0.2861, 0.1537], ["H", "8f", 0.1034, 0.1029, 0.1154], ["H", "8f", 0.2473, 0.0732, 0.0196], ["S", "8f", 0.0954, 0.3701, 0.4194], ["S", "8f", 0.1261, 0.1743, 0.8476], ["S", "8f", 0.1349, 0.3135, 0.6264], ["S", "8f", 0.2395, 0.4336, 0.7101]]}}, "values": {"formation_energy_eV_per_atom": 0.007, "energy_above_hull_meV_per_atom": 136, "cohesive_energy_eV_per_atom": 4.32, "band_gap_eV": 2.35, "gap_is_direct": false, "least_direct_gap_eV": 2.37, "density_g_per_cm3": 1.67, "volume_Å3_per_atom": 12.88, "magnetic_order": "none", "covalent_groups_of_non_metals_per_formula_unit": {"C5H6S4": 1}, "dimensions_of_bonding": 0, "is_polar": false, "nearest_neighbours_Å": {"C–H": 1.08, "C–C": 1.38, "C–S": 1.68}, "neighbours": {"C1": "2 H at 1.09 Å (110° apart), 1 C at 1.51 Å and 1 S at 1.82 Å (C–C–S 111°)", "C2": "3 H at 1.09 Å and 1 C at 1.51 Å", "C3 and C4": "1 C at 1.38 to 1.40 Å and 2 S at 1.68 to 1.74 Å", "C5": "1 H at 1.08 Å and 2 C at 1.38 and 1.40 Å (C–C–C 118°)", "H1, H2, H3, H4, H5 and H6": "1 C at 1.08 to 1.09 Å", "S1": "2 C at 1.72 and 1.82 Å (101° apart)", "S2": "1 C at 1.68 Å", "S3 and S4": "1 C at 1.74 Å and 1 S at 2.06 Å (C–S–S 94 to 97°)"}, "lowest_mixture_of_other_formulas": [{"formula": "CH4", "space_group": "I-43m", "share_of_atoms": 0.5, "formation_energy_eV_per_atom": -0.258, "structure_is_from": "the Materials Project"}, {"formula": "S", "share_of_atoms": 0.267}, {"formula": "C", "share_of_atoms": 0.233}], "energy_above_that_mixture_meV_per_atom": 136}, "measured": ["Measured at an unlisted temperature: a = 14.566 Å, b = 7.886 Å, c = 14.395 Å and β = 96.84° (Baggio et al., Acta Crystallographica C, 1998; COD 2007878). The relaxed volume is 5.8% smaller. In the measured cell, the relaxed fractional coordinates put the farthest atom 0.38 Å from its measured place.", "Measured: volume 13.68 Å³/atom (293 K, diffraction)."], "notes_on_the_results": {"notes": ["DFT reaches this structure both by itself and after a learned potential has taken the relaxation's first steps. No distortion of lower symmetry was looked for, except any that an order of spins or orbitals brings, so the crystal may be unstable against one.", "Its volume ends 6% smaller and its cell's c ends 7% shorter than in the measured structure from which it began. The calculation leaves out thermal and zero-point expansion.", "The strongest bonds, judged by their lengths, form separate C₅H₆S₄ groups, and the shortest contact between those is H–H at 2.14 Å. Between atoms other than H it is S–S at 3.32 Å.", "No moments survive from a start with parallel spins.", "The band gap is indirect, from the zone-boundary point k = (0.5, 0.5, −0.5) to the zone-boundary point k = (1, 0, 0). The least direct gap lies at a point near k = (1, 0.16, 0). Here k is in the reciprocal axes of the conventional cell."]}, "run_times": {"relaxation_and_ground_state": ["The learned potential PET-MAD, first guess at the structure, which DFT may not use (60 atoms): 14 s on 4 vCPUs (Intel Xeon).", "r²SCAN+rVV10 single point, 2 runs (60 atoms, spin-polarised): 14 s (15 k-points) and 19 s (18 k-points) on 16 vCPUs (Intel Xeon).", "r²SCAN+rVV10 relaxation, 5 runs (60 atoms): from 7 s (9 k-points, 2 steps) to 58 s (15 k-points, 19 steps) on 16 vCPUs (Intel Xeon), summing to 2.3 min.", "r²SCAN+rVV10 single point with band energies, 3 runs (60 atoms, 18 k-points): from 16 s (bands at 30 k-points) to 29 s (bands at 50 k-points) on 16 vCPUs, summing to 69 s.", "Together these used 65 vCPU-minutes."]}}